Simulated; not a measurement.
{"formula": "LiBa2AlS4", "space_group": "P2_1/m", "property": "effective masses", "method": {"name": "r²SCAN+rVV10 without spin–orbit coupling or phonons, as the bare bands' conductivity masses, averaged over each edge's carriers at 300 K", "program": "The DFT code and BoltzTraP2 26.3.1", "known_error": "In our tests against HSE06 with spin–orbit coupling, r²SCAN's mean masses were 8% off for the electrons of 12 semiconductors and 13% off for the holes of nine, which were mostly too light."}, "notes": ["A carrier's mass is the harmonic mean over directions.", "The distance to the next band is the least at one k-point, among the states within 0.1 eV of the edge.", "Coordinates of k are in the reciprocal axes of the conventional cell.", "The remaining notes are on the crystal's structure and ground state.", "The gap in r²SCAN+rVV10 is typically 20 to 30% too narrow, by our tests."], "structure": {"cell": {"a": 7.207, "b": 6.938, "c": 8.212, "beta": 106.55}, "sites": [["Li", "2e", 0.2179, 0.25, 0.3054], ["Ba", "2e", 0.741, 0.25, 0.4355], ["Ba", "2e", 0.7604, 0.25, 0.9406], ["Al", "2e", 0.2203, 0.25, 0.8028], ["S", "2e", 0.3911, 0.25, 0.0807], ["S", "2e", 0.3998, 0.25, 0.6157], ["S", "4f", 0.0128, 0.0027, 0.7465]], "relaxed_in": "r²SCAN+rVV10", "starting_structure": "a calculated one from the Open Quantum Materials Database"}, "values": {"electron_mass_mₑ": 0.5, "electron_masses_by_direction_mₑ": {"along c": 0.35, "normal to the bc plane": 0.52, "along b": 0.86}, "electron_density_of_states_mass_mₑ": 0.53, "effective_density_of_conduction_states_at_300_K_per_cm3": 9.7e+18, "conduction_bottom_at": "zone-boundary point k = (0.5, 0, 0)", "distance_to_the_next_conduction_band_eV": 1.08, "hole_mass_mₑ": 0.96, "hole_masses_by_direction_mₑ": {"along b": 0.37, "at 4° from the normal to the bc plane": 3.3, "at 4° from c": 8.9}, "hole_density_of_states_mass_mₑ": 1.8, "effective_density_of_valence_states_at_300_K_per_cm3": 6.3e+19, "valence_top_at": "Γ", "distance_to_the_next_valence_band_eV": 0.09}, "ground_state": {"method": "r²SCAN+rVV10", "program": "dft", "energy_above_hull_meV_per_atom": 0, "magnetic_order": "none"}, "run_times": {"this_property": ["r²SCAN+rVV10 single point with band energies, 6 runs (16 atoms, 24 k-points): from 11 s (bands at 48 k-points) to 17 s (bands at 256 k-points) on 16 vCPUs (AMD EPYC), summing to 86 s.", "BoltzTraP2, band interpolation and Boltzmann transport (16 atoms, 7 bands, 623 irreducible k-points): 22 s on 4 vCPUs (AMD EPYC).", "Together these used 24 vCPU-minutes."]}}